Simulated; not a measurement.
{"fragment": "MoCl2", "formula": "MoCl2", "face": "Mo₅Si₃(110)", "about": "Part of a network of reactions for the thermal atomic layer deposition of Mo5Si3 on itself. The slab was cut from the crystal at rev-vdW-DF2's lattice (a = 9.661, c = 4.905 Å), and is 6.8 Å thick, with its lowest 39% of atoms held and Si outermost. In rev-vdW-DF2 it had the lowest surface energy of 18 endings of 3 low-index faces that aren't polar, each in its smallest cell, at chemical potentials midway between those of the film's equilibria with its two neighbouring solids. In rev-vdW-DF2's tests of this slab with Cl, CO and an adatom, a finer k-mesh than the energies' moved an energy of adsorption by up to 0.01 eV (0.7%), a wider cell (where the site was the same) by 0.010 eV (0.5%), and more held layers by 0.11 eV (5.8%), where the percentages are of those energies' mean size.", "method": "Plane-wave PAW DFT. rev-vdW-DF2 made the structures and vibrations, from starts that learned potentials proposed, and r²SCAN+rVV10, optB88-vdW and RPBE are single points on those structures. optB88-vdW is close kin to rev-vdW-DF2, so their agreement shows little, and RPBE has no dispersion, so it binds large fragments too weakly. A star marks what is adsorbed. Each fragment is alone in its cell on a clean face, where a film that grows is crowded and rough. Energies are electronic, with no zero-point energy unless they say so. The slab is Mo30Si24, with its lowest 21 atoms held, in a cell of 1.01 nm² by 22.5 Å, with a dipole correction. Its k-mesh is 2×2 shifted for structures and 3×3 for energies, which are extrapolated from a Gaussian smearing of 0.2 eV. Each energy had a search for lower electronic states. rev-vdW-DF2's also tested for a magnet, and the other methods have spin only where it found one. Free molecules and solids were relaxed in rev-vdW-DF2 too, in cells and meshes of their own, and each method has one cutoff for them and the slab. Atoms count as bonded within 1.22 times the sum of their covalent radii plus 0.1 Å, and hollows of different stacking aren't told apart. Wavenumbers are with the slab held still, so by the reduced mass the stretch of a bond to one of its atoms is too low, by up to about half where that atom is much the lighter.", "search": "The learned potential PET-MAD relaxed 112 starts, which were made by docking it at random sites. It then tried 64 changes to the lowest. Another learned potential relaxed 144 more starts. DFT relaxed 3 of the proposed structures.", "known_errors": ["Against 9 binding energies of H, O and small molecules on Ru, Rh and Ir, derived from measurements, the mean absolute error was 0.33 eV (29% of the mean size) in rev-vdW-DF2, 0.49 (43%) in r²SCAN+rVV10, 0.33 (29%) in optB88-vdW and 0.29 (25%) in RPBE. In rev-vdW-DF2, all of them were too strong. RPBE's error is mostly that of NH₃ and two alkanes, which it binds too weakly or not at all. In rev-vdW-DF2, 7 differences between them of over 0.2 eV (0.61 on average) were 25% off, and 100% had the right sign. So rev-vdW-DF2 missed our pass mark (0.2 eV and 25%, with differences under 50% off and 85% right in sign). Trends between faces are barely tested. No measured case had a halogen, a precursor or a large ligand, or was on Mo or a compound.", "In all 26 whole reactions that were checked against tabulated enthalpies (of metal halides, carbonyls and RuO₄), all four methods put the way from the gaseous precursor to the film too far uphill, by a mean 1.6 to 1.9 eV a molecule (47% to 57% of the mean size). Their spread doesn't show this error, and how it's shared among the steps is unknown.", "A random 75 early fragments were searched again, about three times as hard and from another seed. In rev-vdW-DF2 that found a state over 0.1 eV lower (3% of a mean formation energy) in 6 of them, by at most 0.8 eV. The larger ones among them had had about 50 to 65 starts on PET-MAD, where later ones have 112."], "first_starts_that_became_something_else_on_PET-MAD": {"MoCl* + Cl*": 1}, "formation_energy_eV": {"reaction": "Mo(solid) + 2 HCl(g) → MoCl2* + H2(g)", "rev-vdW-DF2": -2.46, "r²SCAN+rVV10": -2.7, "optB88-vdW": -2.54, "RPBE": -1.56, "range": "1.14 eV, 49% of their mean size (0.24 eV without RPBE)", "signs": "agree"}, "in_rev-vdW-DF2": {"bonded": "Mo to 3 Mo and 3 Si; Cl to 2 Mo (×2)", "bonds_to_the_slab_Å": {"Mo1–Si(s)": [2.36, 2.46, 2.47], "Mo1–Mo(s)": [2.8, 2.92, 2.92], "Cl2–Mo(s)": [2.5, 2.66], "Cl3–Mo(s)": [2.5, 2.66]}, "own_bonds_Å": {"Mo1–Cl2": 2.59, "Mo1–Cl3": 2.59}, "bader_charge_e": -0.77, "bader_charges_e": {"Mo1": 0.38, "Cl2": -0.57, "Cl3": -0.57}, "work_function_eV": {"clean": 4.92, "with_it": 4.67}, "d_band_centre_of_the_bonded_atoms_when_clean_eV": -0.34, "largest_move_of_a_slab_atom_Å": 0.27, "wavenumbers_cm-1": "120 131 133 150 190 197 222 244 245", "poses_and_their_eV_above_it_on_the_structures_mesh": [["Mo to 3 Mo and 3 Si; Cl to 2 Mo (×2)", 0.0], ["Mo to 3 Mo and 3 Si; Cl to 2 Mo", 0.25]], "structure_Å": "Mo1 0.00 0.00 0.63; Cl2 0.64 -2.43 1.27; Cl3 -2.47 0.46 1.27; Mo(s) 0.67 0.72 -1.99; Si(s) -1.05 -1.13 -1.15; Mo(s) -1.92 1.59 -0.89; Mo(s) 1.73 -1.80 -0.89; Si(s) 2.31 0.67 0.10; Si(s) 0.49 2.36 0.10; Mo(s) -0.09 -3.73 -0.94; Mo(s) -3.71 -0.37 -0.94"}, "run_times": ["a search for a fragment's poses with the learned potential PET-MAD (57 atoms): 472 s on 16 vCPUs (Intel Xeon).", "relaxations with a learned potential, and not DFT (57 atoms): 20 s on one shared H100.", "rev-vdW-DF2 relaxation of a slab, 4 runs (54 to 57 atoms): 20 to 94 s each on 16 vCPUs (AMD EPYC, Intel Xeon).", "rev-vdW-DF2 single point on a slab, with a search for lower electronic states, 3 runs (54 to 57 atoms): 14 to 367 s each on 16 vCPUs (AMD EPYC, Intel Xeon).", "r²SCAN+rVV10 single point on a slab, with a search for lower electronic states, 2 runs (54 to 57 atoms): 105 to 133 s each on 16 vCPUs (Intel Xeon).", "optB88-vdW single point on a slab, with a search for lower electronic states, 2 runs (54 to 57 atoms): 19 to 35 s each on 16 vCPUs (AMD EPYC).", "RPBE single point on a slab, with a search for lower electronic states, 2 runs (54 to 57 atoms): 16 to 27 s each on 16 vCPUs (AMD EPYC, Intel Xeon).", "rev-vdW-DF2 force constants of an adsorbate by finite differences in the DFT code (57 atoms): 149 s on 16 vCPUs (AMD EPYC)."]}